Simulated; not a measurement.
{"formula": "NaZn(SO4)F", "space_group": "C2/c", "property": "Seebeck coefficient against doping and temperature", "of": {"carriers": "electrons"}, "method": {"name": "Boltzmann equation at a constant relaxation time, on r²SCAN's bands with spin–orbit coupling", "program": "The DFT code and BoltzTraP2 26.3.1", "known_error": "In our only tests with gaps over 1 eV in r²SCAN, on three oxides and TiCoSb, whose gaps reach 2.2 eV, it fell short of all 14 measured coefficients, typically by a third."}, "notes": ["BoltzTraP2 interpolated the bands from 303 k-points that symmetry leaves distinct, and misses further points near the edges by about 1 meV.", "Each mass is that of one parabolic band with as many electrons and the same conductivity or Seebeck coefficient.", "The values without an axis are for grains of all orientations side by side. In so low a symmetry the axes are the conductivity's principal ones, which are found anew at each doping and temperature.", "While one sign of carrier conducts, the coefficient depends on how the relaxation time changes with energy, and not on its length. The second set of values has scattering in proportion to the density of states, which in doped crystals missed measurements by more, nearly always falling short, and sometimes had the wrong sign.", "The highest power factor is sought among the dopings of 10¹⁷ to 10²¹ per cm³ that give the coefficient the carriers' own sign, and leave the Fermi level within 0.5 eV of the gap.", "Doping only moves the Fermi level in the static crystal's bands, which is crude at 10²¹ per cm³. Phonon drag and polarons are left out, and whether the crystal can be so doped or so heated isn't calculated.", "The remaining notes are on the crystal's structure and ground state.", "The gap in r²SCAN is typically 20 to 30% too narrow, by our tests."], "caution": "Some of these results are doubtful; see the notes after them.", "structure": {"cell": {"a": 6.638, "b": 8.617, "c": 7.083, "beta": 114.08}, "sites": [["Na", "4e", 0, 0.3356, 0.25], ["Zn", "4a", 0, 0, 0], ["S", "4e", 0, 0.6799, 0.25], ["O", "8f", 0.1067, 0.2216, 0.6446], ["O", "8f", 0.1654, 0.4218, 0.9054], ["F", "4e", 0, 0.0852, 0.25]], "relaxed_in": "r²SCAN", "starting_structure": "a calculated one from the Materials Project"}, "values": {"net_doping_per_cm3": [1e+18, 1e+19, 1e+20, 1e+21], "seebeck_coefficient_microvolt_per_K": {"300 K": [-407, -216, -70, null], "600 K": [-497, -301, -126, null], "900 K": [-550, -353, -169, null]}, "seebeck_coefficient_with_scattering_by_density_of_states_microvolt_per_K": {"300 K": [-358, -173, -46, null], "600 K": [-449, -255, -90, null], "900 K": [-501, -305, -126, null]}, "seebeck_coefficient_by_axis_microvolt_per_K": {"best conducting": {"300 K": [-407, -216, -70, null], "600 K": [-497, -302, -127, null], "900 K": [-551, -354, -169, null]}, "second": {"300 K": [-407, -216, -70, null], "600 K": [-497, -301, -126, null], "900 K": [-550, -353, -169, null]}, "third": {"300 K": [-407, -216, -70, null], "600 K": [-497, -301, -126, null], "900 K": [-550, -353, -168, null]}}, "conductivity_over_relaxation_time_1e18_per_ohm_m_s": {"300 K": [0.054, 0.54, 5.2, null], "600 K": [0.053, 0.53, 5.2, null], "900 K": [0.052, 0.52, 5.1, null]}, "conductivity_over_relaxation_time_by_axis_1e18_per_ohm_m_s": {"best conducting": {"300 K": [0.056, 0.56, 5.4, null], "600 K": [0.055, 0.55, 5.4, null], "900 K": [0.054, 0.54, 5.3, null]}, "second": {"300 K": [0.056, 0.56, 5.4, null], "600 K": [0.054, 0.54, 5.3, null], "900 K": [0.053, 0.53, 5.2, null]}, "third": {"300 K": [0.051, 0.51, 4.9, null], "600 K": [0.05, 0.5, 4.8, null], "900 K": [0.049, 0.49, 4.7, null]}}, "fermi_level_above_the_conduction_band_bottom_eV": {"300 K": [-0.06, 0.01, 0.15, null], "600 K": [-0.17, -0.04, 0.13, null], "900 K": [-0.3, -0.12, 0.11, null]}, "conductivity_mass_in_electron_masses": {"300 K": [0.52, 0.52, 0.54, null], "600 K": [0.53, 0.53, 0.55, null], "900 K": [0.54, 0.55, 0.56, null]}, "seebeck_mass_in_electron_masses": {"300 K": [0.51, 0.51, 0.52, null], "600 K": [0.51, 0.51, 0.52, null], "900 K": [0.52, 0.52, 0.52, null]}, "highest_power_factor_over_relaxation_time_1e10_W_per_m_K2_s": {"300 K": 3.0, "600 K": 8.3, "900 K": 15}, "doping_at_that_power_factor_per_cm3": {"300 K": 3e+19, "600 K": 9e+19, "900 K": 2e+20}, "seebeck_coefficient_at_that_power_factor_microvolt_per_K": {"300 K": -130, "600 K": -131, "900 K": -134}, "gap_of_these_bands_eV": 5.32}, "ground_state": {"method": "r²SCAN", "program": "dft", "energy_above_hull_meV_per_atom": 0, "magnetic_order": "none"}, "notes_on_the_results": {"notes": ["The bands have a gap of 5.32 eV, against a gap of 5.32 eV without spin–orbit coupling.", "Within 0.3 eV of their bottom, the conduction bands have minima at Γ (one valley).", "A null Seebeck coefficient at one doping is where the Fermi level would lie over 0.5 eV beyond the gap, which wasn't calculated."]}, "run_times": {"this_property": ["r²SCAN+SOC single point with band energies, 3 runs (16 atoms, 48 k-points): from 15 s (bands at 40 k-points) to 51 s (bands at 231 k-points) on 16 vCPUs (AMD EPYC), summing to 85 s.", "BoltzTraP2, band interpolation and Boltzmann transport (16 atoms, 8 bands, 303 irreducible k-points): 5 s on 4 vCPUs (AMD EPYC).", "BoltzTraP2, band interpolation and search for valleys (16 atoms, 8 bands, 303 irreducible k-points): 4 s on 4 vCPUs (AMD EPYC).", "Together these used 23 vCPU-minutes."]}}